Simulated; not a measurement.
{"formula": "NH4FrF2", "space_group": "Pnma", "property": "relaxed structure and formation energy", "method": {"name": "r²SCAN", "program": "dft", "known_error": "On compounds other than oxides and halides in our tests, it missed measured formation enthalpies by 0.06 eV per atom and volumes by 1.6% on average."}, "notes": ["The values with spin–orbit coupling rest on a further run, with no atom moved. All the others leave it out.", "The hull is built from a list of measured and predicted phases of these elements, in the same method. Most of those were relaxed by a learned potential and then loosely by DFT, which in a few left the potential's cell as it was.", "The formation energy leaves out zero-point energy, which matters with so much hydrogen, and in our tests those of compounds rich in N–H bonds lay 0.06 to 0.19 eV per atom below their measured enthalpies.", "A label such as H1 counts that element's sites, in the structure's order.", "Our list of phases has no other structure of this formula, so none was compared.", "Nearly all the compounds of Fr from which the hull is built are copies of like elements' compounds, so a missing competing phase is likelier than usual.", "Francium has no stable isotope, so this crystal is radioactive.", "The gap in r²SCAN is typically 20 to 30% too narrow, by our tests.", "With spin–orbit coupling a gap in r²SCAN is usually too narrow, so it needn't be nearer the real one than the gap without."], "structure": {"cell": {"a": 7.297, "b": 4.224, "c": 13.788}, "sites": [["Fr", "4c", 0.1156, 0.25, 0.1422], ["N", "4c", 0.3534, 0.25, 0.8901], ["H", "4c", 0.2601, 0.25, 0.8321], ["H", "4c", 0.482, 0.25, 0.8585], ["H", "8d", 0.1702, 0.5479, 0.4323], ["F", "4c", 0.1301, 0.25, 0.7395], ["F", "4c", 0.2521, 0.25, 0.4931]], "relaxed_in": "r²SCAN", "before_relaxation": {"source": "a guess, made by putting other elements into another crystal's structure, with its cell estimated from like compounds, by learned potentials and a fit to DFT's volumes", "space_group": "Pnma", "cell": {"a": 7.377, "b": 4.191, "c": 13.735}, "sites": [["Fr", "4c", 0.1092, 0.25, 0.1413], ["N", "4c", 0.3532, 0.25, 0.889], ["H", "4c", 0.2624, 0.25, 0.8288], ["H", "4c", 0.4831, 0.25, 0.8584], ["H", "8d", 0.1738, 0.545, 0.4314], ["F", "4c", 0.1364, 0.25, 0.7352], ["F", "4c", 0.2636, 0.25, 0.4922]]}}, "values": {"formation_energy_eV_per_atom": -1.399, "energy_above_hull_meV_per_atom": 0, "band_gap_eV": 6.0, "gap_is_direct": false, "least_direct_gap_eV": 6.12, "density_g_per_cm3": 4.36, "volume_Å3_per_atom": 13.28, "magnetic_order": "none", "formation_energy_with_spin_orbit_eV_per_atom": -1.399, "band_gap_with_spin_orbit_eV": 5.87, "least_direct_gap_with_spin_orbit_eV": 5.95, "dimensions_of_bonding": 3, "is_polar": false, "nearest_neighbours_Å": {"N–H": 1.03, "H–F": 1.59, "Fr–F": 3.1}, "neighbours": {"Fr": "7 F at 3.10 to 3.24 Å", "N": "4 H (1 at 1.03 and 3 at 1.05 Å)", "H1, H2 and H3": "1 N at 1.03 to 1.05 Å, facing 1 F at 1.59 to 1.73 Å (N–H···F 154 to 176°)", "F1": "1 H at 1.59 Å (bonded to another atom) and 4 Fr (2 at 3.12 and 2 at 3.21 Å)", "F2": "2 H at 1.63 Å (bonded to other atoms) and 3 Fr (2 at 3.10 and 1 at 3.24 Å)"}, "lowest_mixture_of_other_formulas": [{"formula": "NH4F", "space_group": "P6_3mc", "share_of_atoms": 0.75, "formation_energy_eV_per_atom": -0.933, "structure_is_from": "the Materials Project"}, {"formula": "FrF", "space_group": "Fm-3m", "share_of_atoms": 0.25, "formation_energy_eV_per_atom": -2.761, "structure_is_by_analogy": true}], "energy_above_that_mixture_meV_per_atom": -9}, "notes_on_the_results": {"notes": ["DFT reaches this structure both by itself and after a learned potential has taken the relaxation's first steps. No distortion of lower symmetry was looked for, except any that an order of spins or orbitals brings, so the crystal may be unstable against one.", "The formation energy is relative to bcc Fr (a calculated form, as the solid has never been made), N₂ molecules, H₂ molecules and F₂ molecules.", "The relaxed crystal is itself among the listed phases, one built by analogy with a form of CsNH₄F₂.", "No moments survive from a start with parallel spins.", "The band gap is indirect, from the zone-boundary point k = (0, 0.5, 0.5) to Γ. The least direct gap lies at Γ. Here k is in the reciprocal axes of the conventional cell."]}, "run_times": {"relaxation_and_ground_state": ["The learned potential PET-MAD, first guess at the structure, which DFT may not use (32 atoms): 16 s on 4 vCPUs (AMD EPYC).", "r²SCAN single point, 2 runs (32 atoms): 25 s (16 k-points) and 86 s (24 k-points, spin-polarised) on 4 vCPUs (Intel Xeon).", "r²SCAN single point (32 atoms, 30 k-points, spin-polarised): 28 s on 16 vCPUs (Intel Xeon).", "r²SCAN relaxation, 4 runs (32 atoms): from 24 s (16 k-points, 5 steps) to 1.9 min (24 k-points, 14 steps) on 16 vCPUs (Intel Xeon), summing to 3.8 min.", "r²SCAN single point with band energies, 2 runs (32 atoms, 24 k-points): 16 s (bands at 15 k-points) and 19 s (bands at 45 k-points) on 16 vCPUs (Intel Xeon).", "r²SCAN+SOC single point with band energies, 2 runs (32 atoms, 16 k-points): 2.0 min (bands at 13 k-points) and 25 min (with a search for the band edges over many further k-points) on 16 vCPUs (Intel Xeon).", "Together these used 8.7 vCPU-hours."]}}